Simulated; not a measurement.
{"formula": "CuC10N2H6I4Br2", "space_group": "P-1", "property": "band gap and magnetic moments under pressure", "method": {"name": "r²SCAN+rVV10, from cells of slightly less and more volume with the shape and atoms relaxed, at 0 K", "program": "dft", "known_error": "In our tests of r²SCAN on nine mostly stiff crystals without moments, the gap's dE/d ln V was on average 1.0 eV from the measured one and its dE/dP 7 meV per GPa, though a soft crystal's error per GPa can be many times that, and those tests say nothing of a magnet's slopes."}, "notes": ["Its molecules, chains or layers are only weakly bound to one another, so the modulus, and any slope per GPa, is rough.", "The slopes leave out spin–orbit coupling, which can change them.", "The remaining notes are on the crystal's structure and ground state.", "Without a U, the gap in r²SCAN+rVV10 of a compound with moments on an open d shell can be several times too narrow.", "r²SCAN+rVV10 can choose the wrong magnetic order, or give one to a crystal that really has none."], "caution": "Some of these results are doubtful; see the notes after them.", "values": {"gap_slope_with_pressure_meV_per_GPa": -6.1, "gap_slope_with_log_volume_eV": 0.07, "least_direct_gap_slope_with_log_volume_eV": 1.83, "log_moment_slope_with_log_volume": null, "hydrostatic_bulk_modulus_GPa": 11.2}, "structure": {"cell": {"a": 6.602, "b": 8.471, "c": 8.576, "alpha": 71.57, "beta": 75.02, "gamma": 90.41}, "sites": [["Cu", "1a", 0, 0, 0], ["C", "2i", 0.0614, 0.3953, 0.1838], ["C", "2i", 0.097, 0.2772, 0.1014], ["C", "2i", 0.138, 0.6076, 0.7101], ["C", "2i", 0.2495, 0.8381, 0.7826], ["C", "2i", 0.2953, 0.7267, 0.693], ["N", "2i", 0.0556, 0.8358, 0.8827], ["H", "2i", 0.1678, 0.5173, 0.6433], ["H", "2i", 0.1863, 0.4877, 0.1668], ["H", "2i", 0.3669, 0.932, 0.7752], ["I", "2i", 0.3962, 0.2621, 0.9489], ["I", "2i", 0.3995, 0.2551, 0.4643], ["Br", "2i", 0.1007, 0.8108, 0.248]], "relaxed_in": "r²SCAN+rVV10", "starting_structure": "a measured one from the Crystallography Open Database"}, "ground_state": {"method": "r²SCAN+rVV10", "program": "dft", "energy_above_hull_meV_per_atom": 308, "band_gap_eV": 1.14, "band_gap_with_spin_orbit_eV": 1.12, "magnetic_order": "ferromagnetic", "kind_of_order_is_decided_in_this_method": false}, "notes_on_the_results": {"notes": ["With 2% less and more volume (steps of 0.02 in ln V), and the shape and atoms relaxed, in the same magnetic order, the pressure changes by +0.24 and −0.21 GPa, which is a bulk modulus of 11.2 GPa. Each 1% of volume changes a by 0.28%, b by 0.28% and c by 0.54%, and the angles too.", "The r²SCAN+rVV10 gap changes by −1 meV when squeezed and by +2 meV when stretched, so dE/d ln V is 0.07 eV and dE/dP is −6.1 meV per GPa.", "The least direct gap changes by −36 meV when squeezed and by +37 meV when stretched, so its dE/d ln V is 1.83 eV and its dE/dP is −162.6 meV per GPa.", "The moments are too weak for a slope, at 0.048 μB per atom. From the squeezed cell to the stretched one, the integral of the spin density's size is 0.048, 0.048 and 0.048 μB per atom.", "A slope of under 1 eV in the volume is within the method's error, so even its sign is unsure.", "The remaining notes are on the crystal's structure and ground state.", "The magnetic order is undecided, since the lowest states are too close to rank with confidence.", "The gap depends on the order: in r²SCAN+rVV10 and on the same k-points, another state, with opposed spins and no net moment, has a gap that is 0.05 eV wider."]}, "run_times": {"this_property": ["r²SCAN+rVV10 relaxation in a fixed cell, 11 runs (25 atoms, 96 k-points, spin-polarised): from 62 s (3 steps) to 3.9 min (6 steps) on 16 vCPUs (Intel Xeon), summing to 23 min.", "r²SCAN+rVV10 single point with band energies, 3 runs (25 atoms, 96 k-points, bands at 52 k-points, spin-polarised): 41 to 89 s each on 16 vCPUs (Intel Xeon), summing to 3.4 min.", "Together these used 6.9 vCPU-hours."]}}